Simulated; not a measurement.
{"formula": "LaMn4P12", "space_group": "Im-3", "property": "orbital make-up of the electronic states", "method": {"name": "r²SCAN, with Löwdin's projections of the states", "program": "our DFT code", "known_error": "In our tests on 61 crystals, our DFT code and VASP agreed within 0.05 eV on a centre and 1 point on a share nine times in ten, but another choice of orbitals often changes a share by 10 to 60% of itself, and typically moves a centre by 0.1 eV, or by 0.3 for an early metal's d and 0.7 for a metal's p."}, "notes": ["Our DFT code projects the states on free atoms' orbitals, made orthogonal by Löwdin's method, and our own script averages over energy, so counts and shares are approximate.", "A shell's centre is the mean energy of the middle 80% of its filled states, over all its element's atoms, and its marks are the means around their 10% and 90% points. Its count includes its share of the bonds, so a formally empty shell has one too.", "Energies are from the Fermi level, and states are counted down to −12 eV, or −17 for La 5d and P 3p. A shell may have gaps between its marks, so its centre is a mean and needn't be a level. Weight in a distant band can pull a mark far out, and the centre too.", "Densities of states are of both spins, and are converged to about 5%, except beside narrow peaks and in dips. Those at the Fermi level are averaged over about 0.1 eV, so beside a steep edge they take in its tail.", "The rest of the states lies in shells that aren't named, such as most elements' outer s, or in no orbital, as between the atoms. Most metals' empty p shells aren't projected on, so their neighbours' counts and shares take in part of that weight.", "The d shell of La is wide enough to take in part of the neighbours' states, so its weight in the filled states and at the Fermi level can be too high.", "The f shell of La is empty in the free atom, so its count is mixed in from other states, and its weight in the filled states and at the Fermi level depends much on the projection.", "The remaining notes are on the crystal's structure and ground state.", "r²SCAN can give a metal moments that are too large, or that the real one lacks, and can choose the wrong order."], "values": {"filled_shells": {"La 5d": {"electrons_per_atom": 2.2, "centre_eV": -4.86, "lower_mark_eV": null, "upper_mark_eV": -1.2}, "La 4f": {"electrons_per_atom": 0.3, "centre_eV": -2.04, "lower_mark_eV": -6.2, "upper_mark_eV": -0.4}, "Mn 3d": {"electrons_per_atom": 5.9, "centre_eV": -2.47, "lower_mark_eV": -5.0, "upper_mark_eV": -0.7}, "P 3p": {"electrons_per_atom": 3.4, "centre_eV": -4.38, "lower_mark_eV": -9.2, "upper_mark_eV": -1.7}}, "states_at_the_fermi_level_per_eV_per_atom": 0.28, "mean_states_per_eV_per_atom_in_ranges_from_the_fermi_level": {"−1.5 to 0 eV": 0.35, "−0.3 to 0 eV": 0.27, "0 to 0.3 eV": 0.5, "0 to 1.5 eV": 0.44}, "shares_at_the_fermi_level_percent": {"Mn 3d": 62, "P 3p": 24, "La 5d": 4, "La 4f": 1, "the rest": 9}, "states_at_the_fermi_level_per_eV_per_atom_of_its_element": {"La 5d": 0.18, "La 4f": 0.069, "Mn 3d": 0.73, "P 3p": 0.097}}, "structure": {"cell": {"a": 7.973}, "sites": [["La", "2a", 0, 0, 0], ["Mn", "8c", 0.25, 0.25, 0.25], ["P", "24g", 0, 0.146, 0.3547]], "relaxed_in": "r²SCAN", "starting_structure": "a calculated one from the Alexandria database"}, "ground_state": {"method": "r²SCAN", "program": "our DFT code", "energy_above_hull_meV_per_atom": 63, "magnetic_order": "ferromagnetic"}, "notes_on_the_results": {"notes": ["Part of La 5d lies far down, among the s bands, which pull its lower mark down to −11.7 eV, so that isn't given as a value.", "Within 1.5 eV of the Fermi level the density of states, per eV and atom and averaged over about 0.1 eV, is highest (0.66) at the lower end of that range. Within 1.5 eV of the Fermi level it is lowest (0.20) at −0.85 eV."]}, "run_times": {"this_property": ["Our DFT code, r²SCAN single point with density of states (17 atoms, 7×7×7 k-mesh, 12×12×12 k-mesh for the density of states, spin-polarised): 42 s on 16 vCPUs (AMD EPYC)."]}}